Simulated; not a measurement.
{"material": "amorphous Si₅₈Mg₂₁P₂₁ oxide", "family": "silicate glasses and oxynitrides", "design": {"base": "Si", "second": "P", "second_percent": 21, "third": "Mg", "third_percent": 21, "fourth": null, "fourth_percent": 0, "nitrogen": 0}, "nominal_atomic_percent": {"Mg": 7.25, "O": 65.46, "P": 7.25, "Si": 20.03}, "method": "The learned potential PET-MAD-S 1.6 cooled 6 melts of about 101 atoms (starting temperature 3800 to 4300 K) at 83 to 95 K/ps, with its pressure corrected to DFT's, to 45% of their starting temperature, and then to 300 K in a few ps. r²SCAN+rVV10 then relaxed each glass's atoms and volume at 0 K. Springs kept the hot anions from pairing. So fast a quench leaves more disorder than a real glass has, and the composition may really crystallise or unmix. VASP then calculated the cells in r²SCAN+rVV10 at one k-point, without spin. A cell counts as relaxed if no force is over 0.15 eV/Å. A learned potential proposes how the ions follow a strain or a field, and directions in which it slides are pinned. That can leave one cell's modulus a fifth too high. The moduli are Voigt's averages, an upper bound. Neighbours are counted within 1.32 times the cation's usual distance to its three nearest anions, and their means are over the cations. The mean bond length averages each kind of bond's median. The formation energy is from the elements' crystals and molecules, whose runs had their own cutoff and k-meshes, with no correction. The electrons' responses are plain r²SCAN's. The spectrum is of independent electrons on a finer mesh, with the empty bands raised by HSE06's shift. Tauc's line is fitted where α is 30,000 to 200,000 per cm, and no gap is given where it ends well below the cells' lowest transitions. The index is at 633 nm, from ε∞ in a finite field, with that spectrum's dispersion.", "check_against_measurements": {"summary": "Against measurements on dense films and bulk glasses of oxides and oxynitrides, this method's mean error, and its root-mean-square error in a change, were: density 1% low and 5% (45 cases); Young's modulus 18% low and 21% (29 cases); index 1% high and 3% (34 cases); dielectric constant κ 3% low and 37% (76 cases); Tauc gap 13% low and 23% (31 cases, and 1 with no value). Over amorphous materials of all sorts, they were 1% high and 2% for 50 bond lengths, and 1% high and 13% for 53 coordination numbers. No formation energy or thermal conductivity was compared.", "properties": {"density": {"bar": "met", "least_change_taken_as_resolved": "12%"}, "Young's modulus": {"bar": "missed, with an error in a change of 21% (23% among films), against a bar of 11% and 64% for predicting no change", "least_change_taken_as_resolved": "26%"}, "refractive index": {"bar": "missed, with an error in a change of 4.1% among films, against a bar of 3.5% and 19% for predicting no change", "least_change_taken_as_resolved": "7%"}, "dielectric constant κ": {"bar": "missed, with an error in a change of 37% (45% among films), against a bar of 15% and 90% for predicting no change", "least_change_taken_as_resolved": "57%"}, "Tauc gap": {"bar": "missed, with an error in a change of 23%, against a bar of 9% and 39% for predicting no change", "least_change_taken_as_resolved": "26%"}, "mean bond length": {"bar": "missed, with an error in a change of 2.7% among films, against a bar of 2% and 22% for predicting no change", "least_change_taken_as_resolved": "4%"}, "mean coordination number": {"bar": "missed, with an error in a change of 13% (15% among films), against a bar of 10% and 69% for predicting no change", "least_change_taken_as_resolved": "17%"}}}, "density_g_per_cm3": {"mean": 2.47, "standard_error": 0.041, "cells": 6}, "youngs_modulus_gpa": {"mean": 68.59, "standard_error": 3.376, "cells": 6}, "refractive_index": {"mean": 1.51, "standard_error": 0.013, "cells": 4}, "static_dielectric_constant": {"mean": 4.858, "standard_error": 0.185, "cells": 4}, "tauc_gap_ev": {"mean": 6.952, "standard_error": 0.039, "cells": 4}, "mean_coordination": {"mean": 4.129, "standard_error": 0.025, "cells": 6}, "mean_bond_length_angstrom": {"mean": 1.696, "standard_error": 0.007, "cells": 6}, "formation_energy_ev_per_atom": {"mean": -2.821, "standard_error": 0.009, "cells": 6}, "reuss_lower_bound_on_youngs_modulus_gpa": 57.239, "neighbours": {"Mg": {"O": {"number": 4.545, "median_distance_angstrom": 2.007}}, "O": {"Mg": {"number": 0.505, "median_distance_angstrom": 2.007}, "P": {"number": 0.444, "median_distance_angstrom": 1.541}, "Si": {"number": 1.23, "median_distance_angstrom": 1.624}}, "P": {"O": {"number": 4.0, "median_distance_angstrom": 1.541}}, "Si": {"O": {"number": 4.025, "median_distance_angstrom": 1.624}}}, "spectrum": {"note": "Near and below the gap it includes the defect states that so fast a quench leaves.", "photon_energy_ev": [6.0, 6.5, 7.0, 7.5, 8.0, 8.5, 9.0, 9.5, 10.0], "epsilon_2": [0.001, 0.015, 0.051, 0.095, 0.156, 0.281, 0.452, 0.701, 0.988]}, "notes_on_the_results": {"remarks": ["HSE06's highest filled and lowest empty levels at Γ, which may be a defect's, lie 6.01, 5.83, 5.93, 6.21 eV apart in the cells. It puts the six levels on each side of the gap 1.14 eV further apart, on average, than r²SCAN does.", "Tauc's line is fitted to the cells' mean r²SCAN spectrum of independent electrons, raised by that much, where α is 30,000 to 200,000 cm⁻¹. α first reaches 10,000 cm⁻¹ at 6.95 eV and 100,000 cm⁻¹ at 8.85 eV.", "The cells' own indices are 1.511, 1.544, 1.481, 1.502, and those cells' mean density is 2.452 g/cm³."]}, "run_times": ["melt and quench on the learned potential PET-MAD-S 1.6 (with VASP's single points, to correct its pressure), 6 runs (97 to 102 atoms): 3,593 to 5,179 s each on 4 vCPUs (AMD EPYC, Intel Xeon).", "r²SCAN+rVV10 relaxation in VASP, 6 runs (97 to 102 atoms): 226 to 1,052 s each on 16 vCPUs (AMD EPYC, Intel Xeon).", "r²SCAN response to a field in VASP, 4 runs (97 to 102 atoms): 725 to 3,517 s each on 16 vCPUs (AMD EPYC, Intel Xeon).", "r²SCAN response to a field in VASP (again, by damped steps, as the Born charges had missed their sum rule) (102 atoms): 2,320 s on 16 vCPUs (AMD EPYC).", "r²SCAN+rVV10 force constants in VASP, 4 runs (97 to 102 atoms): 515 to 701 s each on 16 vCPUs (AMD EPYC).", "r²SCAN+rVV10 elastic constants in VASP, 6 runs (97 to 102 atoms): 815 to 1,233 s each on 16 vCPUs (AMD EPYC, Intel Xeon).", "HSE06 levels in VASP, 4 runs (97 to 102 atoms): 97 to 170 s each on 16 vCPUs (AMD EPYC, Intel Xeon).", "r²SCAN optical spectrum in VASP, 4 runs (97 to 102 atoms): 367 to 594 s each on 16 vCPUs (AMD EPYC)."]}